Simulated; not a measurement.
{"formula": "Ba3GeS5", "space_group": "Pnma", "property": "relaxed structure and ground state", "method": {"name": "PBEsol", "program": "VASP 6.6.1", "in_general": "The crystal is relaxed with density functional theory in VASP, a plane-wave PAW code, using PBEsol, a GGA functional, with spin. DFT starts from a learned potential's guess (PET-MAD or PET-OMat) where that lies near the starting structure, and from the starting structure too where the guess goes far. A few collinear magnetic orders are tried wherever a moment survives, and the relaxation keeps the starting symmetry unless such an order lowers it. All this is at 0 K, for perfectly ordered crystals, without zero-point energy, spin–orbit coupling, a Hubbard U or long-range dispersion forces. VASP gives the energies, forces and stresses, and our own optimiser moves the atoms and the cell, with the stress corrected for the finite cutoff."}, "values": {"volume_Å3_per_atom": 26.68, "density_g_per_cm3": 4.46, "formation_energy_eV_per_atom": -1.656, "band_gap_eV": 2.05, "least_direct_gap_eV": 2.14, "magnetic_order": "none"}, "structure": {"cell": {"a": 11.864, "b": 9.502, "c": 8.519}, "sites": [["Ba", "4c", 0.0192, 0.25, 0.1127], ["Ba", "8d", 0.1823, 0.0177, 0.5758], ["Ge", "4c", 0.4005, 0.25, 0.8054], ["S", "4c", 0.216, 0.25, 0.8481], ["S", "4c", 0.2643, 0.25, 0.3171], ["S", "4c", 0.501, 0.25, 0.0218], ["S", "8d", 0.0549, 0.5579, 0.1782]], "relaxed_in": "PBEsol", "starting_structure": "a measured one from the Crystallography Open Database", "before_relaxation": {"space_group": "Pnma", "cell": {"a": 12.053, "b": 9.55, "c": 8.598}, "sites": [["Ba", "4c", 0.0215, 0.25, 0.1114], ["Ba", "8d", 0.1808, 0.0182, 0.5771], ["Ge", "4c", 0.4008, 0.25, 0.805], ["S", "4c", 0.2196, 0.25, 0.851], ["S", "4c", 0.2664, 0.25, 0.3186], ["S", "4c", 0.4972, 0.25, 0.0214], ["S", "8d", 0.0571, 0.5592, 0.1806]]}}, "measured": ["Measured at an unlisted temperature: a = 12.053 Å, b = 9.550 Å and c = 8.598 Å (Pan et al., Journal of Solid State Chemistry, 2014; COD 1562237). The relaxed volume is 3.0% smaller. In the measured cell, the relaxed fractional coordinates put every atom within 0.05 Å of its measured place."], "notes_on_the_results": {"notes": ["Relaxed Ba₃GeS₅: space group Pnma, 36 atoms in the primitive cell, 26.68 Å³ per atom, 4.46 g/cm³", "Neighbours: Ba1 has 8 S at 3.01 to 3.39 Å [BaS₈ triangular dodecahedron]. Ba2 has 9 S at 3.19 to 3.78 Å and 1 Ge at 3.57 Å. Ge has 4 S (2 at 2.19, 1 at 2.20 and 1 at 2.22 Å) [GeS₄ tetrahedron, angles 107 to 113°]. S1, S3 and S4 have 1 Ge at 2.19 to 2.22 Å and 5 Ba at 3.01 to 3.78 Å. S2 has 6 Ba at 3.08 to 3.39 Å.", "Formation energy: −1.656 eV per atom, from bcc Ba (space group Im-3m), Ge (space group Fd-3m) and orthorhombic S₈ (space group Fddd).", "Magnetism: no moments survive from a start with parallel spins.", "Band gap (PBEsol): 2.05 eV, indirect, from Γ to a point near k = (0, 0, 0.42). The least direct gap is 2.14 eV, at Γ. Here k is in the reciprocal axes of the conventional cell."]}, "run_times": {"this_calculation": ["The learned potential PET-MAD, first guess at the structure, which DFT may not use (36 atoms): 13 s on 4 vCPUs (AMD EPYC).", "VASP, PBEsol single point, 2 runs (36 atoms): 4.1 min (24 k-points) and 4.2 min (8 k-points, spin-polarised, light settings) on 32 vCPUs (AMD EPYC).", "The learned potential PET-OMat, finite-difference Hessian to precondition DFT's relaxation (36 atoms): 16 s on 4 vCPUs (AMD EPYC).", "VASP, PBEsol relaxation (36 atoms, 8 k-points, 4 steps): 12 min on 32 vCPUs (AMD EPYC).", "VASP, PBEsol single point with band energies (36 atoms, 12 k-points, bands at 63 k-points): 17 min on 32 vCPUs (AMD EPYC).", "Together these used 20 vCPU-hours."]}}